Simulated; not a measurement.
{"formula": "BaAg2ZnIn", "space_group": "Imm2", "property": "electric field gradients and quadrupole couplings", "method": {"name": "r²SCAN", "program": "dft", "known_error": "In our tests on 74 crystals, 83 quadrupole couplings of various elements lay typically 10% from the measured ones, and within 25% four times in five, though small ones can be far off."}, "notes": ["The gradients are for atoms at rest. Vzz is the tensor's principal value of largest size. A coupling is the size of eQVzz/h, for the isotope's tabulated quadrupole moment Q (Stone, IAEA, INDC(NDS)-0833, 2021). A site's number counts its element's sites in the structure's order.", "Spin–orbit coupling is left out, which can move the gradients at and beside In. In our tests it moved some heavy elements' by next to nothing, and Bi's in Bi₂Se₃ by over half."], "caution": "Some of these results are doubtful; see the notes after them.", "structure": {"cell": {"a": 4.582, "b": 4.685, "c": 11.613}, "sites": [["Ba", "2a", 0, 0, 0], ["Ag", "2a", 0, 0, 0.3905], ["Ag", "2b", 0, 0.5, 0.2442], ["Zn", "2a", 0, 0, 0.6207], ["In", "2b", 0, 0.5, 0.748]], "relaxed_in": "r²SCAN", "starting_structure": "a calculated one from the Alexandria database"}, "values": {"sites": {"Ba": {"Vzz_1e21_V_per_m2": -2.01, "asymmetry": 0.41, "isotope": "137Ba", "quadrupole_coupling_size_MHz": 11.5, "highest_NQR_line_MHz": 5.9}, "Ag1": {"Vzz_1e21_V_per_m2": 6.83, "asymmetry": 0.76}, "Ag2": {"Vzz_1e21_V_per_m2": 6.07, "asymmetry": 0.23}, "Zn": {"Vzz_1e21_V_per_m2": 3.23, "asymmetry": 0.12, "isotope": "67Zn", "quadrupole_coupling_size_MHz": 9.52, "highest_NQR_line_MHz": 2.85}, "In": {"Vzz_1e21_V_per_m2": -7.9, "asymmetry": 0.9, "Vzz_axis": "along c", "isotope": "115In", "quadrupole_coupling_size_MHz": 147, "highest_NQR_line_MHz": 22.9}}}, "ground_state": {"method": "r²SCAN", "program": "dft", "energy_above_hull_meV_per_atom": 54, "magnetic_order": "none"}, "notes_on_the_results": {"notes": ["By Löwdin's projections, In's p orbital along the axis of Vzz holds 0.94 electrons, and the two across it 0.88 each on average. These counts move charge from anions to cations, so they compare only between sites with like neighbours, and to about 0.03 electron. In our tests an imbalance of under 0.2 electron followed the gradient poorly.", "At Ba, Ag1, Ag2 and Zn, a coarser mesh of k-points may change the gradient by up to a quarter, or by 0.04 × 10²¹ V/m² where it is small.", "Where the asymmetry is near 1, Vzz's sign and axis say little."]}, "run_times": {"this_property": ["r²SCAN single point with electric field gradients (5 atoms, 3,240 k-points): 24 s on 16 vCPUs (AMD EPYC).", "r²SCAN single point with electric field gradients (5 atoms, 1,600 k-points): 51 s on 4 vCPUs (AMD EPYC).", "r²SCAN single point (5 atoms, 864 k-points): 35 s on 4 vCPUs (AMD EPYC).", "Together these used 12 vCPU-minutes."]}}